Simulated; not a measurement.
{"formula": "LiTaO3", "space_group": "P-1", "property": "elastic stiffness", "method": {"name": "r²SCAN, from the stresses under strains of about 1% with the atoms relaxed, at 0 K", "program": "dft", "known_error": "In our tests of r²SCAN on semiconductors and insulators without moments, the bulk modulus was typically 6% from the measured one (167 crystals), and the shear modulus 4%, mostly too high (57)."}, "notes": ["The constants are the independent ones, in Voigt's notation, with x along a and y in the plane of a and b.", "The first three moduli are a polycrystal's, as Hill's means of Reuss's and Voigt's bounds, and they give the sound speeds and the Debye temperature. The hydrostatic bulk modulus is a single crystal's, in the limit of zero pressure. The minimum conductivity is Cahill's estimate of what vibrations alone would carry in the same solid fully disordered, at high temperature, and isn't the crystal's.", "An elastically stable crystal can still have unstable vibrations.", "The values leave out spin–orbit coupling.", "The remaining notes are on the crystal's structure and ground state.", "In a wide-gap oxide of Ti, V, Nb, Ta, Mo or W, the gap in r²SCAN is typically 0 to 15% below the measured edge of absorption, by our tests."], "caution": "Some of these results are doubtful; see the notes after them.", "values": {"bulk_modulus_GPa": 78.5, "shear_modulus_GPa": 37.0, "young_modulus_GPa": 95.9, "poisson_ratio": 0.3, "elastically_stable": true, "elastic_constants_GPa": {"C11": 212, "C12": 5.5, "C13": 89.3, "C22": 122, "C23": 28.3, "C33": 225, "C44": 22.6, "C55": 38.8, "C66": 24.0, "C14": 3.1, "C15": 4.5, "C16": -4.6, "C24": -21.8, "C25": 6.3, "C26": 9.0, "C34": 19.1, "C35": 6.0, "C36": 8.8, "C45": 1.6, "C46": 4.1, "C56": 1.3}, "density_g_per_cm3": 6.39, "hydrostatic_bulk_modulus_GPa": 67.5, "bulk_modulus_bounds_GPa": [67.5, 89.4], "shear_modulus_bounds_GPa": [27.8, 46.1], "universal_anisotropy_index": 3.6, "bulk_over_shear_modulus": 2.12, "young_moduli_along_x_y_z_GPa": [172, 83.2, 154], "linear_compressibilities_along_x_y_z_per_TPa": [3.78, 9.83, 1.2], "longitudinal_sound_speed_km_per_s": 4.47, "transverse_sound_speed_km_per_s": 2.4, "mean_sound_speed_km_per_s": 2.68, "debye_temperature_K": 347, "minimum_lattice_thermal_conductivity_W_per_m_K": 0.97}, "measured": ["Measured on LiTaO3 (trigonal, R3c): Debye temperature 527.6 K (298 K, from elastic constants, Hill average of single-crystal elastic constants).", "Measured on LiTaO3 (trigonal, R3c): Debye temperature 527.6 K (298 K, from elastic constants, Hill average of measured adiabatic single-crystal elastic constants).", "Measured on LiTaO3 (trigonal, R3c): Poisson's ratio 0.207 (298 K, Hill average of single-crystal elastic constants).", "Measured on LiTaO3 (R3c): Young's modulus 200 GPa (approximate value).", "Measured on LiTaO3 (trigonal, R3c): bulk modulus 126.36 GPa (298 K, adiabatic, Hill average of single-crystal elastic constants).", "Measured on LiTaO3 (R3c): bulk modulus 124.6 GPa (single crystal, 298 K, constant E, Reuss value from measured single-crystal elastic constants).", "Measured on LiTaO3 (3m, R3c): density 7.45 g/cm³ (single crystal).", "Measured on LiTaO3 (trigonal, R3c): density 7.451 g/cm³ (293 K).", "Measured on LiTaO3 (trigonal, R3c): density 7.454 g/cm³ (298 K, X-ray density).", "Measured on LiTaO3 (R3c): longitudinal speed of sound 6.16 km/s.", "Measured on LiTaO3 (R3c): longitudinal speed of sound 6.19 km/s.", "Measured on LiTaO3 (trigonal, R3c): shear modulus 92.02 GPa (298 K, Hill average of single-crystal elastic constants).", "Measured on LiTaO3 (trigonal, R3c): transverse speed of sound 3.514 km/s (298 K, Hill average of measured adiabatic single-crystal elastic constants).", "Measured on LiTaO3 (R3c): transverse speed of sound 3.6 km/s."], "structure": {"cell": {"a": 5.082, "b": 5.159, "c": 5.316, "alpha": 77.25, "beta": 64.97, "gamma": 79.41}, "sites": [["Li", "2i", 0.2043, 0.4563, 0.1637], ["Ta", "2i", 0.3287, 0.0209, 0.8138], ["O", "2i", 0.0268, 0.7714, 0.9433], ["O", "2i", 0.3308, 0.1974, 0.4553], ["O", "2i", 0.4552, 0.7588, 0.1064]], "relaxed_in": "r²SCAN", "starting_structure": "a calculated one from the Alexandria database"}, "ground_state": {"method": "r²SCAN", "program": "dft", "energy_above_hull_meV_per_atom": 63, "magnetic_order": "none"}, "notes_on_the_results": {"notes": ["The crystal is so anisotropic that its polycrystal's shear modulus, and what follows from that, is only a rough guide.", "The remaining notes are on the crystal's structure and ground state.", "The crystal lies 63 meV per atom above another structure of this formula, a measured one (COD 2101846) in space group R3c."]}, "run_times": {"this_property": ["r²SCAN relaxation in a fixed cell for the elastic constants, 13 runs (10 atoms, 180 k-points): from 8 s (3 steps) to 16 s (6 steps) on 16 vCPUs (AMD EPYC), summing to 2.6 min."]}}